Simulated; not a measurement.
{"material": "MoTeS on WTeSe", "family": "stacked monolayers of transition-metal dichalcogenides", "design": {"first": "WTeSe", "second": "MoTeS"}, "what": "The band offsets of one monolayer on another. The barrier for an electron is the second sheet's conduction edge less the first's, and for a hole the first's valence edge less the second's. Where a sheet's two faces are of different elements, the one named last faces the other sheet. A polar sheet's free structure may be given either way up. No sheet's stability was tested. Structures are Cartesian, in Å.", "method": "Each free sheet is relaxed in r²SCAN+rVV10 within its structure type, after a rough relaxation in PBEsol. Its band edges against the vacuum are HSE06's, with r²SCAN's shift by spin–orbit coupling. A slightly strained common cell, relaxed in r²SCAN+rVV10, adds the dipole that joining makes. It stands for a twisted or incommensurate stack, on which the spacing and binding depend. The sheets' mixing of states and screening of each other are left out, as are excitons, and an alloy is one ordered cell. All is in VASP, without spin polarisation.", "check_against_measurements": {"summary": "Five measured barriers for electrons, all between dichalcogenides of Mo, W or Pt, were missed by 0.07 eV on average, and the difference between two that share a sheet by 0.13 eV, against 0.29 for predicting no change. Three are differences of excitons' energies that neglect their binding, so are probably too small (Baranowski 2017, Catanzaro 2023, Zhao 2024), one is converted from a valence offset (Li 2021, with Goryca 2019's gaps), and the only one from tunnelling spectra was missed by 0.26 eV (Zhang 2025). No polar sheet, no sheet of Zr, Hf or Pd, and no gap or binding energy was checked.", "properties": {"barrier for electrons": {"bar": "missed, with only five measured junctions and four independent changes, where it asks for six of each (their error in a change was 0.13 eV, against 0.29 for predicting none)", "least_change_taken_as_resolved": "0.3 eV"}}, "failed": {"barrier for holes": "an error in a change of 1.12 eV, against a bar of 0.35 and 1.07 for predicting no change, mostly through three doubtful measurements among nine"}}, "first": {"name": "WTeSe", "formula": "WTeSe", "structure_type": "trigonal prisms, like MoS₂", "edges_against_the_facing_vacuum_eV": {"r2SCAN": {"valence": -5.487, "conduction": -4.011}, "HSE06": {"valence": -5.675, "conduction": -3.876}, "HSE06_with_spin_orbit_shift": {"valence": -5.42, "conduction": -3.926}}, "edges_in_this_cell's_zone": ["K", "K"], "gap_eV": 1.493, "least_direct_gap_eV": 1.493, "vacuum_rise_from_far_to_facing_side_eV": 0.772, "before_relaxing": {"symbols": ["Se", "W", "Te"], "cell": [[3.3667, 0.0, 0.0], [-1.68335, 2.915648, 0.0], [0.0, 0.0, 17.626594]], "positions": [[-0.0, 1.943765, 7.0], [0.0, 0.0, 8.681272], [-0.0, 1.943765, 10.626594]]}, "relaxed": {"symbols": ["Se", "W", "Te"], "cell": [[3.420132, 0.0, 0.0], [-1.710066, 2.961921, 0.0], [0.0, 0.0, 17.471381]], "positions": [[-0.0, 1.974614, 7.0], [-0.0, 0.0, 8.614194], [-0.0, 1.974614, 10.471381]]}}, "second": {"name": "MoTeS", "formula": "MoTeS", "structure_type": "trigonal prisms, like MoS₂", "edges_against_the_facing_vacuum_eV": {"r2SCAN": {"valence": -6.036, "conduction": -4.918}, "HSE06": {"valence": -6.316, "conduction": -4.807}, "HSE06_with_spin_orbit_shift": {"valence": -6.302, "conduction": -4.812}}, "edges_in_this_cell's_zone": ["0.06 Å⁻¹ from Γ", "K"], "gap_eV": 1.49, "least_direct_gap_eV": 1.747, "vacuum_rise_from_far_to_facing_side_eV": 1.564, "before_relaxing": {"symbols": ["S", "Mo", "Te"], "cell": [[3.1571, 0.0, 0.0], [-1.57855, 2.734129, 0.0], [0.0, 0.0, 17.622371]], "positions": [[-0.0, 1.822753, 7.0], [0.0, 0.0, 8.576602], [-0.0, 1.822753, 10.622371]]}, "relaxed": {"symbols": ["S", "Mo", "Te"], "cell": [[3.353592, 0.0, 0.0], [-1.676796, 2.904296, 0.0], [0.0, 0.0, 17.358721]], "positions": [[-0.0, 1.936197, 7.0], [-0.0, 0.0, 8.468787], [-0.0, 1.936197, 10.358721]]}}, "alignment": "type II, with electrons in MoTeS and holes in WTeSe, 0.72 eV apart", "barriers_from_first_into_second_eV": {"electron": -0.773, "hole": 0.769}, "stack": {"principal_strains": [[-0.0097, -0.0097], [0.01, 0.01]], "spacing_A": 3.407, "rigid_binding_meV_per_A2": 17.85, "rise_of_second_sheet_by_the_dipole_eV": 0.113, "before_relaxing": {"symbols": ["Se", "W", "Te", "Se", "W", "Te", "Se", "W", "Te", "Se", "W", "Te", "Se", "W", "Te", "Se", "W", "Te", "Se", "W", "Te", "S", "Mo", "Te", "S", "Mo", "Te", "S", "Mo", "Te", "S", "Mo", "Te", "S", "Mo", "Te", "S", "Mo", "Te", "S", "Mo", "Te"], "cell": [[8.961227, 0.0, 0.0], [-4.480614, 7.76065, 0.0], [0.0, 0.0, 24.169102]], "positions": [[3.840526, 0.73911, 10.471381], [5.760789, 1.108664, 8.857187], [3.840526, 0.73911, 7.0], [3.200438, 4.065103, 10.471381], [5.120701, 4.434657, 8.857187], [3.200438, 4.065103, 7.0], [0.640088, 1.847774, 10.471381], [2.56035, 2.217329, 8.857187], [0.640088, 1.847774, 7.0], [2.56035, 7.391096, 10.471381], [0.0, 0.0, 8.857187], [2.56035, 7.391096, 7.0], [-0.0, 5.173767, 10.471381], [1.920263, 5.543322, 8.857187], [-0.0, 5.173767, 7.0], [6.400876, 2.956438, 10.471381], [-0.640088, 3.325993, 8.857187], [6.400876, 2.956438, 7.0], [-3.200438, 6.282431, 10.471381], [-1.280175, 6.651986, 8.857187], [-3.200438, 6.282431, 7.0], [2.230263, 4.974212, 13.810381], [1.590175, 6.821986, 15.279168], [2.230263, 4.974212, 17.169102], [4.790613, 2.756884, 13.810381], [4.150526, 4.604657, 15.279168], [4.790613, 2.756884, 17.169102], [7.350964, 0.539555, 13.810381], [6.710876, 2.387329, 15.279168], [7.350964, 0.539555, 17.169102], [-0.970175, 3.865548, 13.810381], [-1.610263, 5.713322, 15.279168], [-0.970175, 3.865548, 17.169102], [1.590175, 1.648219, 13.810381], [0.950088, 3.495993, 15.279168], [1.590175, 1.648219, 17.169102], [-0.330088, 7.191541, 13.810381], [3.510438, 1.278664, 15.279168], [-0.330088, 7.191541, 17.169102], [5.430701, 6.082877, 13.810381], [0.31, 0.17, 15.279168], [5.430701, 6.082877, 17.169102]]}, "relaxed": {"symbols": ["Se", "W", "Te", "Se", "W", "Te", "Se", "W", "Te", "Se", "W", "Te", "Se", "W", "Te", "Se", "W", "Te", "Se", "W", "Te", "S", "Mo", "Te", "S", "Mo", "Te", "S", "Mo", "Te", "S", "Mo", "Te", "S", "Mo", "Te", "S", "Mo", "Te", "S", "Mo", "Te"], "cell": [[8.961227, 0.0, 0.0], [-4.480614, 7.76065, 0.0], [0.0, 0.0, 24.240681]], "positions": [[3.839122, 0.741866, 10.500045], [5.761334, 1.108545, 8.872769], [3.840666, 0.739201, 7.001102], [3.201727, 4.063706, 10.499664], [5.120999, 4.434422, 8.871838], [3.200589, 4.064895, 7.00098], [0.635418, 1.84935, 10.496704], [2.559181, 2.216857, 8.871989], [0.640071, 1.847491, 7.000367], [2.558656, 7.385949, 10.496515], [-0.0009, 0.00031, 8.870349], [2.560514, 7.39127, 7.000427], [0.001316, 5.17437, 10.501996], [1.920901, 5.542775, 8.871365], [-5.7e-05, 5.173873, 7.001159], [6.40304, 2.956444, 10.501365], [-0.640374, 3.325974, 8.871524], [6.400589, 2.956491, 7.001164], [-3.197526, 6.284195, 10.490486], [-1.279259, 6.652903, 8.87143], [-3.200606, 6.282505, 7.0], [2.228876, 4.976246, 13.90187], [1.590643, 6.821956, 15.363331], [2.230489, 4.974088, 17.239927], [4.789551, 2.755931, 13.901451], [4.149267, 4.604046, 15.363896], [4.790339, 2.757002, 17.240133], [7.35112, 0.544966, 13.907129], [6.71064, 2.388493, 15.364472], [7.351171, 0.539277, 17.240341], [-0.970582, 3.863999, 13.901291], [-1.609846, 5.712962, 15.363094], [-0.970042, 3.865904, 17.239847], [1.595397, 1.647575, 13.906535], [0.950001, 3.496098, 15.362411], [1.589794, 1.648174, 17.240181], [-0.329544, 7.189543, 13.902301], [3.510989, 1.277854, 15.364423], [-0.330151, 7.191357, 17.239795], [5.428024, 6.080594, 13.914216], [0.310086, 0.170431, 15.36346], [5.430643, 6.083123, 17.240681]]}}, "run_times": ["r²SCAN+rVV10 relaxation of a free sheet in VASP, on 9×9 k-points (3 atoms): 325 s on 16 vCPUs (Intel Xeon).", "r²SCAN and HSE06 bands of a free sheet in VASP, on 18×18 k-points, 2 runs (3 atoms): 241 to 262 s each on 16 vCPUs (Intel Xeon).", "r²SCAN bands of a free sheet with spin–orbit coupling in VASP, on 36×36 k-points, 2 runs (3 atoms): 333 to 470 s each on 16 vCPUs (AMD EPYC, Intel Xeon).", "r²SCAN+rVV10 relaxation of a free sheet in VASP, on 10×10 k-points (3 atoms): 472 s on 16 vCPUs (Intel Xeon).", "r²SCAN+rVV10 search for the stack's spacing in VASP, on 3×3 k-points (42 atoms): 3,109 s on 16 vCPUs (AMD EPYC).", "r²SCAN+rVV10 relaxation of the stack in VASP, on 3×3 k-points (42 atoms): 1,322 s on 16 vCPUs (Intel Xeon).", "r²SCAN+rVV10 energy and dipole of the stack in VASP, on 3×3 k-points (42 atoms): 674 s on 16 vCPUs (AMD EPYC).", "r²SCAN+rVV10 energy and dipole of the stack's lower sheet in VASP, on 3×3 k-points (21 atoms): 434 s on 16 vCPUs (Intel Xeon).", "r²SCAN+rVV10 energy and dipole of the stack's upper sheet in VASP, on 3×3 k-points (21 atoms): 413 s on 16 vCPUs (Intel Xeon)."]}